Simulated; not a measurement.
{"formula": "AgIn2SbTe2", "space_group": "Cmc2_1", "property": "point defect", "of": {"defect": "Sn on In's site"}, "method": {"name": "HSE06 supercell at one k-point, with the atoms held where r²SCAN+rVV10 left them after a search in PBEsol, and corrected for its size", "program": "VASP 6.6.1, with our DFT code for the band gap and the permittivities, and pydefect 0.10.1 for the correction"}, "notes": ["Charges from +1 to −1 were calculated, in a supercell of 48 atoms whose images lie 10.9 Å apart. There, at one mean-value k-point, away from Γ, VASP relaxed eleven defect structures with PBEsol, and then, with r²SCAN+rVV10, the best at each charge that the defect held. A relaxation stops, often at its first step in the second functional, once it is predicted to gain under 4 meV more in the first or 8 meV in the second, and that gain is counted. One that runs out of steps may have up to 50 meV left. The size correction (after Kumagai and Oba) uses a static permittivity of 13.1 to 16.0 by axis, from our DFT code's perturbation theory with r²SCAN. That functional gives this crystal a direct gap of only 0.37 eV, so the permittivity is a rough one, from a coarse k-mesh that avoids the points of high symmetry.", "Only the nearest neighbours are listed, so longer bonds may be left out.", "The remaining notes are on the crystal's structure and ground state.", "r²SCAN+rVV10 puts Cu's and Ag's filled d levels too high, so such a compound's gap is typically 0.6 to 1.1 eV too narrow, and can close."], "caution": "Some of these results are doubtful; see the notes after them.", "values": {"host_band_gap_eV": 0.47, "stable_charges": [1, 0, -1], "transition_levels": [{"charges": "+1/0", "above_valence_band_eV": 0.33, "below_conduction_band_eV": 0.15}, {"charges": "0/-1", "above_valence_band_eV": 0.38, "below_conduction_band_eV": 0.1}]}, "structure": {"cell": {"a": 13.727, "b": 7.895, "c": 7.571}, "sites": [["Ag", "4a", 0, 0.1789, 0], ["In", "8b", 0.154, 0.3202, 0.4859], ["Sb", "4a", 0, 0.1376, 0.3532], ["Te", "8b", 0.168, 0.3369, 0.8666]], "relaxed_in": "r²SCAN+rVV10", "starting_structure": "a calculated one from the Alexandria database"}, "ground_state": {"method": "r²SCAN+rVV10", "program": "our DFT code", "energy_above_hull_meV_per_atom": 85, "magnetic_order": "none"}, "notes_on_the_results": {"notes": ["VASP then ran HSE06 on three of the defect's structures and on the perfect cell, with the atoms held. Those are the states that were stable in r²SCAN or might become so, and the hybrid hasn't tested any other charge. The valence-band top is the perfect cell's highest level, moved by r²SCAN's step from its k-point to the true top, and the gap of 0.5 eV is HSE06's by our DFT code. These values leave out spin–orbit coupling, which narrows the ground state's gap by 0.08 eV.", "As the Fermi level rises through the gap, the defect's charge goes from +1 to 0, then −1. (+1/0) lies 0.33 eV above the valence-band top and 0.15 eV below the conduction-band bottom. (0/−1) lies 0.38 eV above the valence-band top and 0.10 eV below the conduction-band bottom.", "Counting from the valence-band top, the study from r²SCAN+rVV10's energies, in the same gap, has (+1/0) at 0.26 eV; (0/−1) at 0.31 eV.", "At a charge of +1, it has 1 Sb at 2.79 Å and 3 Te at 2.84 to 2.90 Å, where In had 1 Sb at 2.75 Å and 3 Te at 2.86 to 2.89 Å. At a charge of 0, with one unpaired electron and 69% of the atoms' spin on one Sn, one Sb and two Te, it has 1 Sb at 2.85 Å and 3 Te at 2.94 to 3.03 Å, where In had 1 Sb at 2.75 Å and 3 Te at 2.86 to 2.89 Å. At a charge of −1, it has 1 Sb at 2.92 Å and 3 Te at 3.04 to 3.15 Å, where In had 1 Sb at 2.75 Å and 3 Te at 2.86 to 2.89 Å, and lies 0.7 Å off the site.", "Not every starting structure settled in the search for a distortion that traps an electron at a charge of +1, so a lower state at a charge of 0 may have been missed.", "The charge 0 is stable by only 0.02 eV, which is within this method's error, so it may not be stable at all. The level (0/−1) lies so near the conduction-band bottom that the charge −1 may not be stable."], "on_the_method": {"known_error": "Twenty donors' levels were 0.13 eV from measured ones on average, but the eight deeper than 0.1 eV were 0.3 off and the worst 1.2."}}, "run_times": {"this_property": ["Our DFT code, r²SCAN single point, 2 runs (12 atoms): 17 s (3×3×3 k-mesh) and 32 s (96 k-points) on 4 vCPUs (AMD EPYC).", "Our DFT code, r²SCAN single point with band energies (12 atoms, 72 k-points, bands at 76 k-points): 24 s on 16 vCPUs (AMD EPYC).", "Our DFT code, r²SCAN single point with band energies, 5 runs (12 atoms, 72 k-points): from 34 s (bands at 7 k-points) to 37 s (bands at 10 k-points) on 4 vCPUs (AMD EPYC), summing to 2.9 min.", "Our DFT code, HSE06 single point with band energies, 2 runs (12 atoms, 36 k-points): 3.8 min (bands at 4 k-points) and 5.8 min (bands at 3 k-points) on 16 vCPUs (Intel Xeon).", "Our DFT code, HSE06 single point (12 atoms, 36 k-points): 4.2 min on 16 vCPUs (Intel Xeon).", "Our DFT code, r²SCAN single point with band energies (12 atoms, 60 k-points, bands at 4 k-points): 22 s on 4 vCPUs (Intel Xeon).", "Our DFT code, r²SCAN DFPT permittivity and Born charges with their ground state (12 atoms, 3×3×3 k-mesh): 3.1 min on 16 vCPUs (AMD EPYC).", "Our DFT code, r²SCAN DFPT Γ-point phonons with their ground state (12 atoms, 3×3×3 k-mesh): 54 min on 16 vCPUs (Intel Xeon).", "pydefect, finite-size charge corrections, 12 runs: 2 to 4 s each on 4 vCPUs, summing to 32 s.", "Its runs, timed or not, include those on the perfect crystal, and the semilocal search for the defect's structures."]}}